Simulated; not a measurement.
{"formula": "GeSe2", "space_group": "I-42d", "property": "surface energy and band edges", "of": {"face": "(1 0 1)", "termination": "half a plane of Se, with Se at 1.25 Å and Ge at 1.86 Å beneath it as cut"}, "method": {"name": "r²SCAN+rVV10 on a slab, with HSE06 for the band edges that are marked so", "program": "dft", "known_error": "In our tests on ten faces, ionisation energies were on average 0.4 eV off in HSE06 and 0.8 in r²SCAN, and up to 1.1 and 1.7 too low (MgO), and seven faces' affinities 0.3 and 0.4 eV off on average, and up to 0.9 and 1.2; the surface energy is untested."}, "notes": ["The band edges are the crystal's own, and leave out the face's states in the gap.", "The cut leaves half of one plane on each side, and a face that ends in a whole plane can have very different values.", "The cut breaks 3.1 Ge–Se (2.37 Å) bonds per nm², for the two new faces together.", "The slab is bare and stoichiometric. A learned potential (PET-OMat) chose its cut and starting positions, from which r²SCAN+rVV10 relaxed it, with its middle held. A reconstruction may have been missed.", "The remaining notes are on the crystal's structure and ground state.", "The gap in r²SCAN+rVV10 is typically 20 to 30% too narrow, by our tests."], "caution": "Some of these results are doubtful; see the notes after them.", "structure": {"cell": {"a": 5.798, "c": 9.629}, "sites": [["Ge", "4a", 0, 0, 0], ["Se", "8d", 0.2474, 0.25, 0.125]], "relaxed_in": "r²SCAN+rVV10", "starting_structure": "a calculated one from the Materials Project", "slab": {"atoms": 60, "thickness_A": 24.8, "surface_cell": {"a": 5.8, "b": 11.24, "gamma": 90.0}}}, "values": {"surface_energy_J_per_m2": 0.55, "ionisation_energy_eV": 6.01, "electron_affinity_eV": 4.21, "ionisation_energy_hse06_eV": 6.29, "electron_affinity_hse06_eV": 3.92, "gap_at_face_eV": 1.52, "filled_surface_states_above_valence_top_eV": 0.16, "empty_surface_states_below_conduction_bottom_eV": 0.11, "tensile_surface_stress_averaged_over_directions_N_per_m": -0.3, "outer_atoms_move_out_from_slab_middle_A": {"Se": 0.07}}, "ground_state": {"method": "r²SCAN+rVV10", "program": "dft", "energy_above_hull_meV_per_atom": 0, "magnetic_order": "none"}, "notes_on_the_results": {"notes": ["Relaxing forms new Se–Se bonds of 2.48 Å.", "It moves Se atoms by up to 1.1 Å, so the values are of a face that has rearranged, and may no longer end as it was cut."]}, "run_times": {"this_property": ["The learned potential PET-OMat, first guess at the structure, which DFT may not use (6 atoms): 12 s on 4 vCPUs (Intel Xeon).", "The learned potential PET-OMat, screening and relaxations of candidate slabs, 3 runs (at most 128 atoms): from 59 s (1 face) to 6.8 min (13 faces) on 16 vCPUs (AMD EPYC), summing to 9.1 min.", "r²SCAN+rVV10 single point, 13 runs: from 36 s (12 atoms, 735 k-points) to 6.1 min (84 atoms, 6 k-points, cell with vacuum) on 16 vCPUs, summing to 32 min.", "r²SCAN+rVV10 single point, 5 runs: from 9 s (12 atoms, 54 k-points) to 45 s (6 atoms, 1,323 k-points) on 4 vCPUs (AMD EPYC), summing to 1.8 min.", "r²SCAN+rVV10 single point (84 atoms, 35 k-points, cell with vacuum): 14 min on 32 vCPUs (AMD EPYC).", "r²SCAN+rVV10 relaxation in a fixed cell, 6 runs (cell with vacuum): from 4.7 min (36 atoms, 6 k-points, 9 steps) to 20 min (84 atoms, 4 k-points, 6 steps) on 16 vCPUs (AMD EPYC), summing to 64 min.", "r²SCAN+rVV10 single point with band energies, 3 runs (cell with vacuum): from 6.0 min (60 atoms, 8 k-points, bands at 18 k-points) to 24 min (84 atoms, 6 k-points, bands at 17 k-points) on 16 vCPUs, summing to 47 min.", "r²SCAN+rVV10 single point with band energies (6 atoms, 75 k-points, bands at 1 k-point): 6 s on 4 vCPUs (AMD EPYC).", "HSE06 single point with band energies (6 atoms, 75 k-points, bands at 7 k-points): 38 s on 16 vCPUs (AMD EPYC).", "HSE06 single point, 2 runs (cell with vacuum): 29 min (60 atoms, 2 k-points) and 4.3 h (36 atoms, 6 k-points) on 16 vCPUs.", "HSE06 single point (48 atoms, 4 k-points, cell with vacuum): 12 min on 32 vCPUs (AMD EPYC).", "Together these used 131 vCPU-hours.", "These runs were for 4 cuts of its faces together."]}}